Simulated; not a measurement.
{"formula": "BaPbSn", "space_group": "P3m1", "property": "Mössbauer parameters", "of": {"nucleus": "119Sn"}, "method": {"name": "r²SCAN", "program": "dft", "known_error": "In our tests its isomer shifts missed 27 measured ones by 0.12 mm/s on average, and its splittings were typically a quarter off, and too large for tin(II)."}, "notes": ["The parameters are for atoms at rest. Velocities are for the γ ray of 23.87 keV. The splitting has the sign of eQVzz, for the excited level's tabulated quadrupole moment Q of −132 mb (Stone, IAEA, INDC(NDS)-0833, 2021).", "The isomer shift is against CaSnO₃ or SnO₂, from the density at the nucleus by a straight line that is fitted to the measured shifts of 27 sites. How well it ranks similar crystals hasn't been tested.", "Spin–orbit coupling is left out, which can move the gradients at and beside Pb and Sn. In our tests it moved some heavy elements' by next to nothing, and Bi's in Bi₂Se₃ by over half.", "The remaining notes are on the crystal's structure and ground state.", "Without spin–orbit coupling, the gap in r²SCAN of a compound of Pb, Bi or Po can be far wider than the real one, as it is in PbTe and Bi₂Te₃.", "With spin–orbit coupling a gap in r²SCAN is usually too narrow, so it needn't be nearer the real one than the gap without."], "values": {"sites": {"Sn": {"isomer_shift_mm_per_s": 2.25, "quadrupole_splitting_mm_per_s": 0.64, "Vzz_1e21_V_per_m2": -7.66, "asymmetry": 0, "Vzz_axis": "along c"}}}, "structure": {"cell": {"a": 4.82, "c": 5.527}, "sites": [["Ba", "1a", 0, 0, 0], ["Pb", "1b", "1/3", "2/3", 0.3974], ["Sn", "1c", "2/3", "1/3", 0.6171]], "relaxed_in": "r²SCAN", "starting_structure": "a calculated one from the Alexandria database"}, "ground_state": {"method": "r²SCAN", "program": "dft", "energy_above_hull_meV_per_atom": 7, "magnetic_order": "none"}, "notes_on_the_results": {"notes": ["By Löwdin's projections, Sn's valence shell holds 1.43 s and 2.72 p electrons, of which the p orbital along the axis of Vzz holds 1.00 electrons, and the two across it 0.86 each on average. These counts move charge from anions to cations, so they compare only between sites with like neighbours, and to about 0.03 electron. In our tests an imbalance of under 0.2 electron followed the gradient poorly. In a few test crystals an s electron was worth about +3.6 mm/s of shift, and a p electron −0.4."]}, "run_times": {"this_property": ["r²SCAN single point with electric field gradients (3 atoms, 448 k-points): 14 s on 4 vCPUs (Intel Xeon).", "r²SCAN single point (3 atoms, 448 k-points): 16 s on 4 vCPUs (Intel Xeon).", "Together these used 2.0 vCPU-minutes."]}}